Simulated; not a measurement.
{"formula": "Y2RhGa2", "space_group": "C2/m", "property": "electric field gradients and quadrupole couplings", "method": {"name": "r²SCAN", "program": "dft", "known_error": "In our tests on 74 crystals, 83 quadrupole couplings of various elements lay typically 10% from the measured ones, and within 25% four times in five, though small ones can be far off."}, "notes": ["The gradients are for atoms at rest. Vzz is the tensor's principal value of largest size. A coupling is the size of eQVzz/h, for the isotope's tabulated quadrupole moment Q (Stone, IAEA, INDC(NDS)-0833, 2021). A site's number counts its element's sites in the structure's order."], "caution": "Some of these results are doubtful; see the notes after them.", "values": {"sites": {"Y1": {"Vzz_1e21_V_per_m2": -2.85, "asymmetry": 0.03}, "Y2": {"Vzz_1e21_V_per_m2": -2.7, "asymmetry": 0.4}, "Rh": {"Vzz_1e21_V_per_m2": -6.89, "asymmetry": 0.3}, "Ga1": {"Vzz_1e21_V_per_m2": -5.58, "asymmetry": 0.54, "Vzz_axis": "along b", "isotope": "69Ga", "quadrupole_coupling_size_MHz": 23.1, "highest_NQR_line_MHz": 12.1}, "Ga2": {"Vzz_1e21_V_per_m2": 1.59, "asymmetry": 0.25, "Vzz_axis": "towards a neighbouring Ga", "isotope": "69Ga", "quadrupole_coupling_size_MHz": 6.59, "highest_NQR_line_MHz": 3.33}}}, "structure": {"cell": {"a": 10.874, "b": 4.236, "c": 10.384, "beta": 117.96}, "sites": [["Y", "4i", 0.0061, 0, 0.3287], ["Y", "4i", 0.1868, 0, 0.1159], ["Rh", "4i", 0.2751, 0, 0.6369], ["Ga", "4i", 0.3549, 0, 0.4405], ["Ga", "4i", 0.4834, 0, 0.1159]], "relaxed_in": "r²SCAN", "starting_structure": "a calculated one from the Alexandria database"}, "ground_state": {"method": "r²SCAN", "program": "dft", "energy_above_hull_meV_per_atom": 18, "magnetic_order": "none"}, "notes_on_the_results": {"notes": ["By Löwdin's projections, Ga1's p orbital along the axis of Vzz holds 0.85 electrons, and the two across it 0.78 each on average; Ga2's p orbital along the axis of Vzz holds 0.80 electrons, and the two across it 0.92 each on average. These counts move charge from anions to cations, so they compare only between sites with like neighbours, and to about 0.03 electron. In our tests an imbalance of under 0.2 electron followed the gradient poorly.", "At Y1, Y2 and Rh, a coarser mesh of k-points may change the gradient by up to a quarter, or by 0.04 × 10²¹ V/m² where it is small."]}, "run_times": {"this_property": ["r²SCAN single point with electric field gradients, 2 runs (10 atoms): 25 s (960 k-points) and 46 s (2,304 k-points) on 16 vCPUs (AMD EPYC).", "r²SCAN single point (10 atoms, 480 k-points): 19 s on 16 vCPUs (AMD EPYC).", "Together these used 24 vCPU-minutes."]}}